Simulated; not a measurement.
{"material": "P6₃/mmc Nb₄AlC₃(0001) on R-3m Pt₃Te₄(0001)", "family": "joints between two conductors", "design": {"substrate": "Pt3Te4", "film": "Nb4AlC3", "fit": 1}, "method": "One abrupt interface between two stoichiometric slabs in vacuum, at 0 K, with the film strained to the substrate. Indices are on the axes of each space group's standard setting. Each crystal was relaxed beforehand in r²SCAN+rVV10 in VASP. The learned potential PET-MAD ranked its faces and endings, and with D3 chose the arrangement, and but for magnetic metals and some other magnets set the film's thinning and inner displacements and each slab's far face, which DFT holds as they are. r²SCAN+rVV10 in our DFT code (PAW, 480 eV, dipole correction) relaxed up to 6 Å on each side of the interface, and the same atoms of each slab alone, for up to three pairs of endings. The values are those of the pair with the highest work of separation less the cost of its two cuts, which is the potential's less what the bare slabs gain in DFT.", "check_against_measurements": {"summary": "The works were compared with published values for 30 pairs. The 6 pairs of solid elements, whose values rest on estimated surface energies, were 0.27 J/m² off (root mean square), but the 24 of a metal on a carbide, nitride or boride, mostly measured as liquid drops and then raised by 28% (the median by which the solid metals' calculated surface energies exceed their liquids' measured surface tensions), were 1.3 J/m² too high on average, and their differences hardly beat predicting none (1.15 against 1.26 J/m²). The work functions of 41 faces, nearly all of elements, were 0.31 eV off, and 0.11 eV too low on average. Works between other compounds, and the distance, are unchecked. About a fifth of the library was added after this comparison: most of its magnets, ordered alloys and semimetals, every crystal of over 24 atoms, and those with Pr, Nd or a noble gas.", "properties": {"work of separation": {"bar": "missed, with an error in a change of 1.18 J/m², against a bar of 0.45 and 1.44 for predicting no change", "least_change_taken_as_resolved": "1.45 J/m²"}, "contact potential": {"bar": "missed, with an error in a change of 0.41 eV, against a bar of 0.30 and 0.82 for predicting no change", "least_change_taken_as_resolved": "0.45 eV"}}}, "warnings": ["Nothing tests how far the two crystals would react in time, or whether this interface could be grown. Other faces, endings or oxygen contents can give very different values."], "substrate": {"formula": "Pt3Te4", "space_group": "R-3m", "lattice_lengths_A": [3.997, 3.997, 36.232], "face": "(0001)", "cells_in_the_ending": 1, "outer_planes_before_relaxing": "Te, Pt at 1.2 Å, Pt at 2.7 Å", "on_the_relaxed_bare_face": "each element's outermost atom lies at a depth of 0.0 Å for Te and 1.2 Å for Pt", "bare_work_function_eV": 4.77}, "film": {"formula": "Nb4AlC3", "space_group": "P6_3/mmc", "lattice_lengths_A": [3.135, 3.135, 24.262], "face": "(0001)", "cells_in_the_ending": 1, "outer_planes_before_relaxing": "Nb, C at 1.2 Å, Nb at 2.5 Å", "on_the_relaxed_bare_face": "each element's outermost atom lies at a depth of 0.0 Å for Nb, 1.2 Å for C and 10.1 Å for Al", "note": "The lattice lengths are the unstrained crystal's, and the bare levels the strained film's.", "bare_work_function_eV": 4.66}, "fit": "7 cells of Nb₄AlC₃(0001) on 4 of Pt₃Te₄(0001), with [41-50] along [1-210], in 55.3 Å² and 84 atoms; the film is strained by −3.6% and −3.6% in the plane and +2.9% along its normal", "values": {"work_of_separation_J_per_m2": 2.3, "shortest_distance_across_A": 2.71, "contact_potential_eV": -0.1}, "standard_errors": {}, "definitions": {"work_of_separation_J_per_m2": "The energy to part the interface into two relaxed slabs, with the film still strained.", "shortest_distance_across_A": "The shortest distance between an atom of the substrate and one of the film.", "contact_potential_eV": "The film's work function less the substrate's, on the bare faces that join."}, "search": ["the learned potential PET-MAD, with D3's dispersion, relaxed 64 placings of 4 pairs of endings, and has a work of separation of 2.81 J/m² for this one", "Pt₃Te₄ ends, before relaxing and in one cell of its face, in Te, Pt at 1.2 Å, Pt at 2.7 Å", "Nb₄AlC₃ ends, before relaxing and in one cell of its face, in Nb, C at 1.2 Å, Nb at 2.5 Å"], "other_endings": ["in the same DFT with Pt₃Te₄ ending in Te, Pt at 1.4 Å, Te at 2.8 Å, which ranks 0.13 J/m² behind: contact potential +0.00 eV and work of separation 2.17 J/m², with a bare work function of 4.66 eV for Pt₃Te₄ and Nb–Te nearest across (its joined cell's furthest atom, of Te, moved 0.19 Å)"], "bonding": "shortest distance across 2.71 Å (Nb–Te, the film's atom first); contacts within 1.17 times their covalent radii and 0.7 Å of both atoms' shortest: Nb–Te 21.7 per nm² at 2.71–3.35 Å", "structure": {"cell_A": [[7.994, 0.0, 0.0], [-3.997, 6.923, 0.0], [0.0, 0.0, 35.84]], "symbols": "Te Pt Te Te Pt Pt Te Te Pt Te Te Pt Pt Te Te Pt Te Te Pt Pt Te Te Pt Te Te Pt Pt Te Al Nb C Nb C Nb C Nb Al Nb C Nb C Nb C Nb Al Nb C Nb C Nb C Nb Al Nb C Nb C Nb C Nb Al Nb C Nb C Nb C Nb Al Nb C Nb C Nb C Nb Al Nb C Nb C Nb C Nb", "substrate_atoms": 28, "positions_from_the_learned_potential_A": [[-0.01, 2.3, 6.9], [1.99, 1.15, 8.31], [1.99, 3.46, 9.69], [-0.01, 2.32, 12.41], [1.99, 1.16, 13.64], [4.0, 6.9, 15.08], [0.08, 2.24, 16.38], [-2.01, 5.76, 6.9], [-0.01, 4.61, 8.31], [-0.01, 6.92, 9.69], [-2.0, 5.77, 12.41], [0.0, 4.62, 13.64], [-1.97, 3.48, 15.07], [-1.99, 5.77, 16.47], [3.99, 2.3, 6.9], [5.98, 1.15, 8.31], [5.98, 3.46, 9.69], [3.99, 2.29, 12.41], [6.0, 1.16, 13.65], [3.98, 0.02, 15.08], [4.03, 2.42, 16.38], [1.99, 5.76, 6.9], [3.99, 4.61, 8.31], [3.99, 6.92, 9.69], [2.02, 5.78, 12.41], [4.0, 4.61, 13.64], [2.0, 3.46, 15.09], [1.9, 5.74, 16.37], [3.13, 0.17, 28.94], [4.27, 1.49, 26.68], [0.84, 6.76, 25.44], [3.12, 0.17, 24.11], [4.26, 1.48, 22.74], [0.84, 6.74, 21.39], [3.1, 0.14, 20.03], [4.27, 1.48, 18.9], [4.27, 6.11, 28.94], [1.41, 0.5, 26.68], [-2.02, 5.77, 25.44], [4.26, 6.1, 24.11], [1.42, 0.5, 22.75], [-2.02, 5.77, 21.39], [4.3, 6.09, 20.03], [1.39, 0.5, 18.78], [-1.44, 4.13, 28.94], [-0.3, 5.44, 26.68], [0.27, 3.79, 25.44], [-1.45, 4.12, 24.11], [-0.3, 5.43, 22.75], [0.27, 3.8, 21.36], [-1.46, 4.15, 20.03], [-0.3, 5.46, 18.78], [1.42, 5.12, 28.94], [2.55, 6.43, 26.68], [3.12, 4.78, 25.44], [1.41, 5.11, 24.11], [2.55, 6.43, 22.74], [3.12, 4.78, 21.36], [1.42, 5.08, 20.01], [2.55, 6.44, 18.89], [3.7, 3.14, 28.94], [4.84, 4.46, 26.68], [5.41, 2.81, 25.44], [3.69, 3.13, 24.11], [4.83, 4.45, 22.75], [5.38, 2.82, 21.39], [3.66, 3.14, 20.01], [4.85, 4.44, 18.78], [5.99, 1.16, 28.94], [-0.87, 2.48, 26.68], [-0.3, 0.83, 25.44], [5.98, 1.16, 24.11], [-0.88, 2.47, 22.74], [-0.28, 0.84, 21.39], [5.98, 1.16, 20.11], [-0.89, 2.47, 18.89], [0.85, 2.15, 28.94], [1.98, 3.47, 26.68], [2.55, 1.82, 25.44], [0.84, 2.14, 24.11], [1.98, 3.46, 22.74], [2.54, 1.81, 21.36], [0.86, 2.17, 20.01], [1.98, 3.46, 18.66]], "relaxed_positions_A": [[-0.01, 2.3, 6.9], [1.99, 1.15, 8.31], [1.99, 3.46, 9.69], [-0.02, 2.32, 12.37], [1.98, 1.16, 13.58], [4.0, 6.89, 15.04], [0.07, 2.22, 16.33], [-2.01, 5.76, 6.9], [-0.01, 4.61, 8.31], [-0.01, 6.92, 9.69], [-2.0, 5.76, 12.36], [0.0, 4.61, 13.6], [-1.99, 3.47, 15.05], [-2.0, 5.77, 16.45], [3.99, 2.3, 6.9], [5.98, 1.15, 8.31], [5.98, 3.46, 9.69], [3.99, 2.27, 12.39], [6.0, 1.15, 13.61], [3.97, 0.01, 15.0], [4.02, 2.38, 16.35], [1.99, 5.76, 6.9], [3.99, 4.61, 8.31], [3.99, 6.92, 9.69], [2.04, 5.76, 12.4], [3.99, 4.6, 13.61], [2.0, 3.45, 15.08], [1.86, 5.74, 16.35], [3.14, 0.18, 28.92], [4.27, 1.5, 26.66], [0.84, 6.77, 25.43], [3.13, 0.17, 24.1], [4.27, 1.49, 22.74], [0.84, 6.77, 21.39], [3.11, 0.18, 20.05], [4.27, 1.51, 18.9], [4.28, 6.12, 28.92], [1.42, 0.51, 26.66], [-2.01, 5.78, 25.43], [4.27, 6.11, 24.1], [1.42, 0.51, 22.75], [-2.01, 5.78, 21.39], [4.28, 6.1, 20.04], [1.42, 0.48, 18.83], [-1.43, 4.14, 28.92], [-0.3, 5.45, 26.66], [0.27, 3.8, 25.43], [-1.44, 4.13, 24.1], [-0.3, 5.44, 22.75], [0.28, 3.81, 21.36], [-1.43, 4.15, 20.04], [-0.31, 5.47, 18.84], [1.42, 5.13, 28.92], [2.56, 6.44, 26.66], [3.13, 4.79, 25.43], [1.41, 5.12, 24.1], [2.56, 6.44, 22.74], [3.14, 4.78, 21.37], [1.43, 5.11, 20.03], [2.55, 6.44, 18.89], [3.71, 3.15, 28.92], [4.84, 4.46, 26.66], [5.41, 2.81, 25.43], [3.7, 3.14, 24.1], [4.84, 4.46, 22.75], [5.41, 2.81, 21.39], [3.68, 3.14, 20.03], [4.86, 4.47, 18.83], [5.99, 1.17, 28.92], [-0.87, 2.48, 26.66], [-0.3, 0.84, 25.43], [5.98, 1.16, 24.1], [-0.87, 2.48, 22.74], [-0.3, 0.83, 21.38], [5.99, 1.17, 20.08], [-0.87, 2.48, 18.88], [0.85, 2.16, 28.92], [1.99, 3.47, 26.66], [2.56, 1.82, 25.43], [0.84, 2.15, 24.1], [1.99, 3.47, 22.74], [2.54, 1.82, 21.37], [0.85, 2.17, 20.02], [1.98, 3.48, 18.71]], "largest_force_eV_per_A": 0.024}, "run_times": ["structure search with the learned potential PET-MAD and D3 (84 atoms): 120 s on 16 vCPUs (AMD EPYC).", "r²SCAN+rVV10 relaxation of a slab in our DFT code, 5 runs (28 to 84 atoms): 50 to 195 s each on 16 vCPUs (Intel Xeon).", "r²SCAN+rVV10 single point of a slab in our DFT code, 5 runs (28 to 84 atoms): 113 to 381 s each on 16 vCPUs (Intel Xeon)."]}